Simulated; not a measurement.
{"formula": "Ag2MgGaS4", "space_group": "I-4", "property": "magnetic moments under pressure", "method": {"name": "r²SCAN, from cells of slightly less and more volume with the shape and atoms relaxed, at 0 K", "program": "dft", "known_error": "In our tests of r²SCAN on three strongly magnetic metals, the net moment's fall with pressure was within 12% of the measured one in two of them, but three times too small in YFe₂, and in 29 crystals whose d ln m/d ln V was 1 or more, another meta-GGA found no magnetic order in half, and typically differed by a factor of two in the rest."}, "caution": "The crystal's structure or ground state is in some doubt; see the notes after the results.", "values": {"log_moment_slope_with_log_volume": null, "hydrostatic_bulk_modulus_GPa": 61.6}, "structure": {"cell": {"a": 5.734, "c": 10.816}, "sites": [["Ag", "2a", 0, 0, 0], ["Ag", "2c", 0, 0.5, 0.25], ["Mg", "2b", 0, 0, 0.5], ["Ga", "2d", 0, 0.5, 0.75], ["S", "8g", 0.227, 0.2637, 0.6308]], "relaxed_in": "r²SCAN", "starting_structure": "a calculated one from the Alexandria database"}, "ground_state": {"method": "r²SCAN", "program": "dft", "energy_above_hull_meV_per_atom": 89, "magnetic_order": "ferromagnetic", "kind_of_order_is_decided_in_this_method": false}, "notes_on_the_results": {"notes": ["With 2% less and more volume (steps of 0.02 in ln V), and the shape and atoms relaxed, in the same magnetic order, the pressure changes by +1.27 and −1.19 GPa, which is a bulk modulus of 61.6 GPa. Each 1% of volume changes a by 0.19% and c by 0.62%.", "The moments are lost when squeezed, so no slope is given. From the squeezed cell to the stretched one, the integral of the spin density's size is 0.000, 0.069 and 0.091 μB per atom.", "The remaining notes are on the crystal's structure and ground state.", "The magnetic order is undecided, since the lowest states are too close to rank with confidence. DFT often gives a metal weak moments that the real one lacks, so this one's may not be real."]}, "run_times": {"this_property": ["r²SCAN relaxation in a fixed cell, 9 runs (8 atoms, 576 k-points, spin-polarised): from 24 s (3 steps) to 1.7 min (2 steps) on 16 vCPUs, summing to 8.6 min."]}}